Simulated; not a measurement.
{"formula": "RhIr6Pt", "space_group": "P4/mmm", "property": "optical response and colour of a metal", "method": {"name": "r²SCAN", "program": "dft", "known_error": "In our tests on 21 metals, its reflectance near 633 nm missed the measured one by 4 percentage points in the median, but by 19 to 28 in copper, TiN and AuAl₂, and in an earlier test by 38 in VN."}, "notes": ["The spectrum is that of independent particles, without local fields or spin–orbit coupling. The free electrons' damping isn't calculated, but taken as 0.1 eV. The transitions between bands are smeared by 0.1 eV, and their lifetimes, which would smooth peaks and dips, are left out.", "A reflectance is a flat surface's at normal incidence, and the colour is that of its mirror reflection in daylight. They and ε are means over polarisations. The film is free-standing and has that mean ε, and the sunlight is AM1.5G. The sphere is far smaller than the wavelength, and a value for a range is a mean over photon energy.", "The lowest plasmon is taken as the first energy at which ε₁ rises through zero with an ε₂ under 2, or under 5 if that zero is sharp."], "values": {"unscreened_plasma_energy_of_free_electrons_eV": 8.62, "least_unscreened_plasma_energy_over_polarisations_eV": 8.26, "polarisation_of_plasmon_and_onset": "none, as they are those of the mean ε", "lowest_plasmon_eV": null, "interband_onset_eV": null, "reflectance_percent": {"450 nm": 77, "550 nm": 75, "633 nm": 77, "650 nm": 77}, "permittivity_at_633_nm": {"ε1": -27, "ε2": 35}, "interband_ε2": {"0.5 eV": 132, "0.75 eV": 75, "1 eV": 49, "1.25 eV": 42, "1.5 eV": 38, "2 eV": 33, "3 eV": 16, "5 eV": 5.2}, "plasmonic_quality_−ε1/ε2_at_633_nm": 0.78, "colour_CIELAB": {"L*": 90, "a*": 2, "b*": -1, "C*": 2}, "sunlight_absorbed_by_an_opaque_piece_percent": 19, "daylight_through_a_10_nm_film_percent": 10, "width_of_hyperbolic_range_eV": 0.0, "absorption_of_a_small_sphere_in_water_um2_per_um3": {"400 to 700 nm": 6.9, "700 to 1350 nm": 1.7}, "mean_interband_ε2_from_800_to_2500_nm": 60}, "structure": {"cell": {"a": 3.849, "c": 7.702}, "sites": [["Rh", "1a", 0, 0, 0], ["Ir", "1c", 0.5, 0.5, 0], ["Ir", "1d", 0.5, 0.5, 0.5], ["Ir", "4i", 0, 0.5, 0.2462], ["Pt", "1b", 0, 0, 0.5]], "relaxed_in": "r²SCAN", "starting_structure": "a calculated one from the Alexandria database"}, "ground_state": {"method": "r²SCAN", "program": "dft", "energy_above_hull_meV_per_atom": 54, "magnetic_order": "none"}, "notes_on_the_results": {"notes": ["The free electrons' plasma energy is 8.62 eV (8.8 across c and 8.3 along c). The mean ε₁ first rises through zero at 7.78 eV, but with an ε₂ of 3.0 that is too damped to count as a plasmon. With such a loss a zero counts only if its width is under a fifth of its energy, and this one's width is 3.24 eV. The mean ε has no plasmon up to 24 eV.", "The mean ε₂ of the transitions between bands is already over 1 at 0.3 eV, the lowest energy that is looked at, so no onset is given.", "The absorption of a small sphere of it in water has no strong, clear peak between 0.5 and 5 eV, but rises to 49 μm² per μm³ by 5 eV. The sphere's plasmon needs ε₁ near −3.5 and a small ε₂."]}, "run_times": {"this_property": ["r²SCAN single point with independent-particle optics (8 atoms, 512 k-points, 148 bands, k·p interpolation between the k-points): 3.1 min on 4 vCPUs (Intel Xeon)."]}}